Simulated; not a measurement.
{"formula": "Bi2Si3O9", "space_group": "P6_3/m", "property": "effective masses", "method": {"name": "r²SCAN without spin–orbit coupling or phonons, as the bare bands' conductivity masses, averaged over each edge's carriers at 300 K", "program": "The DFT code and BoltzTraP2 26.3.1", "known_error": "Without spin–orbit coupling, masses in compounds of Tl, Pb, Bi, Po or At can be far off, and in our tests on two lead chalcogenides were about four times the measured ones or more."}, "notes": ["A carrier's mass is the harmonic mean over directions.", "The distance to the next band is the least at one k-point, among the states within 0.1 eV of the edge.", "Spin–orbit coupling on its heavy atoms can change the masses markedly.", "The remaining notes are on the crystal's structure and ground state.", "With spin–orbit coupling a gap in r²SCAN is usually too narrow, so it needn't be nearer the real one than the gap without."], "values": {"electron_mass_mₑ": 0.9, "electron_masses_by_direction_mₑ": {"in the ab plane": 1.7, "along c": 0.47}, "electron_density_of_states_mass_mₑ": 1.1, "effective_density_of_conduction_states_at_300_K_per_cm3": 2.8e+19, "conduction_bottom_at": "Γ", "distance_to_the_next_conduction_band_eV": 0.87, "hole_mass_mₑ": 2.1, "hole_masses_by_direction_mₑ": {"in the ab plane": 2.5, "along c": 1.5}, "hole_density_of_states_mass_mₑ": 2.1, "effective_density_of_valence_states_at_300_K_per_cm3": 7.6e+19, "valence_top_at": "Γ", "distance_to_the_next_valence_band_eV": 0.27}, "structure": {"cell": {"a": 6.844, "c": 9.509}, "sites": [["Bi", "4f", "1/3", "2/3", 0.0253], ["Si", "6h", 0.2793, 0.0653, 0.25], ["O", "6h", 0.0565, 0.8102, 0.25], ["O", "12i", 0.0787, 0.6632, 0.6086]], "relaxed_in": "r²SCAN", "starting_structure": "a calculated one from the Materials Project"}, "ground_state": {"method": "r²SCAN", "program": "dft", "energy_above_hull_meV_per_atom": 3, "magnetic_order": "none"}, "notes_on_the_results": {"notes": ["The remaining notes are on the crystal's structure and ground state.", "Without spin–orbit coupling, a wide gap in r²SCAN of an oxide of Bi is typically within about 10% of the measured edge of absorption."]}, "run_times": {"this_property": ["r²SCAN single point with band energies, 5 runs (28 atoms, 48 k-points): from 5 s (bands at 24 k-points) to 30 s (bands at 320 k-points) on 16 vCPUs (AMD EPYC), summing to 85 s.", "BoltzTraP2, band interpolation and Boltzmann transport (28 atoms, 4 bands, 230 irreducible k-points): 4 s on 4 vCPUs (AMD EPYC).", "Together these used 23 vCPU-minutes."]}}